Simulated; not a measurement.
{"formula": "NiVO4", "space_group": "C2/m", "property": "vacancy", "of": {"defect": "V vacancy", "charge": 0}, "method": {"name": "r²SCAN+U (U = 2.4 eV on Ni and 1 eV on V) supercell, relaxed in a fixed cell", "program": "dft", "known_error": ""}, "notes": ["The remaining notes are on the crystal's structure and ground state.", "r²SCAN+U can choose the wrong magnetic order, or give one to a crystal that really has none."], "caution": "The crystal's structure or ground state is in some doubt; see the notes after the results.", "values": {"formation_energy_with_its_atom_put_in_its_element_eV": null, "element_as": null, "change_of_net_moment_muB": null}, "structure": {"cell": {"a": 11.467, "b": 3.68, "c": 6.596, "beta": 106.65}, "sites": [["Ni", "4i", 0.2058, 0, 0.3141], ["V", "4i", 0.1039, 0, 0.7407], ["O", "4i", 0.0503, 0, 0.3488], ["O", "4i", 0.1393, 0, 0.9963], ["O", "4i", 0.2596, 0, 0.6488], ["O", "4i", 0.3675, 0, 0.3072]], "relaxed_in": "r²SCAN+U (U = 2.4 eV on Ni and 1 eV on V)", "starting_structure": "a calculated one from the Alexandria database"}, "ground_state": {"method": "r²SCAN+U", "program": "dft", "energy_above_hull_meV_per_atom": 125, "magnetic_order": "ferromagnetic", "kind_of_order_is_decided_in_this_method": false}, "notes_on_the_results": {"notes": ["Its energy isn't settled. It changes the moments of atoms over 5.0 Å away by up to 0.6 μB, so the supercell has left the crystal's magnetic state. In a supercell of 96 atoms that repeats every 9.9 Å, the calculation gave 9.98 eV for the vacancy, against V's fitted energy. The cell's net moment changed by +3.00 μB. A lone vacancy's energy in this crystal may be very different, so nothing here counts as a value. A learned potential (PET-OMat) gave DFT its first guess.", "The remaining notes are on the crystal's structure and ground state.", "The magnetic order is undecided, since the lowest states are too close to rank with confidence.", "The crystal comes out as a metal with its U, which suits insulators: a U favours moments, and an order of charges or orbitals that would open a gap can be missed."]}, "run_times": {"this_property": ["The learned potential PET-OMat, relaxations of a supercell with a vacancy (95 atoms, 1 defect position): 2.9 min on 16 vCPUs (AMD EPYC).", "r²SCAN+U relaxation in a fixed cell, 3 runs (18 k-points, spin-polarised): from 6.7 min (95 atoms, 14 steps) to 9.0 min (95 atoms, 18 steps) on 16 vCPUs (AMD EPYC), summing to 24 min.", "r²SCAN+U single point, 2 runs (12 atoms, spin-polarised): 11 s (144 k-points) and 79 s (1,152 k-points) on 4 vCPUs (AMD EPYC 9R45).", "r²SCAN+U single point (95 atoms, 18 k-points, spin-polarised): 5.2 min on 16 vCPUs (AMD EPYC).", "r²SCAN+U single point (95 atoms, 144 k-points, spin-polarised): 15 min on 32 vCPUs (AMD EPYC).", "Together these used 17 vCPU-hours.", "Its runs, timed or not, include those on the perfect crystal, but not any shared ones behind its element's energy."]}}